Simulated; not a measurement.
{"formula": "K3Nb2S11", "space_group": "C2/c", "property": "effective masses", "method": {"name": "r²SCAN+rVV10 without spin–orbit coupling or phonons, as the bare bands' conductivity masses, averaged over each edge's carriers at 300 K", "program": "The DFT code and BoltzTraP2 26.3.1"}, "notes": ["A carrier's mass is the harmonic mean over directions.", "The distance to the next band is the least at one k-point, among the states within 0.1 eV of the edge.", "A density-of-states mass gives the effective density of states at 300 K, and can lie under the conductivity mass where a band isn't parabolic.", "Values are capped at 50 mₑ. A heavier mass is only rough, and the interpolation's noise can make it far too light.", "Coordinates of k are in the reciprocal axes of the conventional cell.", "The remaining notes are on the crystal's structure and ground state.", "The gap in r²SCAN+rVV10 is typically 20 to 30% too narrow, by our tests."], "caution": "Some of these results are doubtful; see the notes after them.", "structure": {"cell": {"a": 35.596, "b": 7.815, "c": 12.116, "beta": 100.7}, "sites": [["K", "8f", 0.0327, 0.1804, 0.0921], ["K", "8f", 0.1173, 0.2742, 0.8297], ["K", "8f", 0.2086, 0.3457, 0.2581], ["Nb", "8f", 0.0818, 0.2017, 0.4259], ["Nb", "8f", 0.1778, 0.2157, 0.5838], ["S", "8f", 0.0381, 0.4446, 0.4281], ["S", "8f", 0.0446, 0.0157, 0.8505], ["S", "8f", 0.0496, 0.3064, 0.5773], ["S", "8f", 0.1051, 0.3297, 0.2684], ["S", "8f", 0.1189, 0.0432, 0.5968], ["S", "8f", 0.1326, 0.4549, 0.5526], ["S", "8f", 0.1399, 0.1406, 0.3536], ["S", "8f", 0.164, 0.095, 0.0553], ["S", "8f", 0.184, 0.4941, 0.4987], ["S", "8f", 0.2037, 0.2376, 0.7649], ["S", "8f", 0.2344, 0.1366, 0.502]], "relaxed_in": "r²SCAN+rVV10", "starting_structure": "a measured one from the Crystallography Open Database"}, "values": {"electron_mass_mₑ": 6.3, "electron_masses_by_direction_mₑ": {"at 17° from c": 5.0, "along b": 5.5, "at 17° from the normal to the bc plane": 10}, "electron_density_of_states_mass_mₑ": 4.4, "effective_density_of_conduction_states_at_300_K_per_cm3": 2.3e+20, "conduction_bottom_at": "near k = (0, 0.4, 0)", "distance_to_the_next_conduction_band_eV": 0.0, "hole_mass_mₑ": 24, "hole_masses_by_direction_mₑ": {"along c": 14, "along b": 29, "normal to the bc plane": "over 50"}, "hole_density_of_states_mass_mₑ": 8.3, "effective_density_of_valence_states_at_300_K_per_cm3": 6.1e+20, "valence_top_at": "zone-boundary point k = (1, 0, 0)", "distance_to_the_next_valence_band_eV": 0.0}, "ground_state": {"method": "r²SCAN+rVV10", "program": "dft", "energy_above_hull_meV_per_atom": 3, "magnetic_order": "none"}, "notes_on_the_results": {"notes": ["Holes, whose edge lies at the zone-boundary point k = (1, 0, 0): 13.9 mₑ along c, 28.7 along b and 60 normal to the bc plane, with a harmonic mean of 24.3. Their density-of-states mass, with all bands and valleys, is 8.35 mₑ. At the edge's own wavevector, the next band lies 0.10 eV lower. Among the states within 0.1 eV of the edge, that vertical distance falls to zero."], "on_the_method": {"known_error": "We have no test on bands as narrow as its electrons' and holes', whose masses depend strongly on the functional, and whose real carriers often hop as small polarons."}}, "run_times": {"this_property": ["r²SCAN+rVV10 single point with band energies, 7 runs (64 atoms, 6 k-points): from 20 s (bands at 1 k-point) to 14 min (bands at 320 k-points) on 16 vCPUs (Intel Xeon), summing to 34 min.", "BoltzTraP2, band interpolation and Boltzmann transport (64 atoms, 21 bands, 234 irreducible k-points): 8 s on 4 vCPUs (AMD EPYC).", "Together these used 9.0 vCPU-hours."]}}